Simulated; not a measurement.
{"formula": "LaPt5Ga2", "space_group": "Immm", "property": "electric field gradients and quadrupole couplings", "method": {"name": "r²SCAN", "program": "dft", "known_error": "These runs use's own PAW data, which differ from the ground state's."}, "notes": ["The gradients are for atoms at rest. Vzz is the tensor's principal value of largest size. A coupling is the size of eQVzz/h, for the isotope's tabulated quadrupole moment Q (Stone, IAEA, INDC(NDS)-0833, 2021). A site's number counts its element's sites in the structure's order.", "Spin–orbit coupling is left out, which can move the gradients at and beside Pt. In our tests it moved some heavy elements' by next to nothing, and Bi's in Bi₂Se₃ by over half."], "caution": "Some of these results are doubtful; see the notes after them.", "structure": {"cell": {"a": 3.966, "b": 7.153, "c": 9.983}, "sites": [["La", "2a", 0, 0, 0], ["Pt", "2d", 0.5, 0, 0.5], ["Pt", "8l", 0, 0.1967, 0.3571], ["Ga", "4j", 0.5, 0, 0.2545]], "relaxed_in": "r²SCAN", "starting_structure": "a calculated one from the Alexandria database"}, "values": {"sites": {"La": {"Vzz_1e21_V_per_m2": 7.06, "asymmetry": 0.51, "isotope": "139La", "quadrupole_coupling_size_MHz": 35.2, "highest_NQR_line_MHz": 7.33}, "Pt1": {"Vzz_1e21_V_per_m2": 3.71, "asymmetry": 0.85, "Vzz_axis": "along b"}, "Pt2": {"Vzz_1e21_V_per_m2": -7.77, "asymmetry": 0.29, "Vzz_axis": "towards a neighbouring Ga"}, "Ga": {"Vzz_1e21_V_per_m2": 6.48, "asymmetry": 0.69, "isotope": "69Ga", "quadrupole_coupling_size_MHz": 26.8, "highest_NQR_line_MHz": 14.4}}}, "ground_state": {"method": "r²SCAN", "program": "dft", "energy_above_hull_meV_per_atom": 59, "magnetic_order": "none"}, "notes_on_the_results": {"notes": ["By Löwdin's projections in the DFT code, Pt1's d orbitals hold 8.99 electrons, and dxy + dx²−y² − (dxz + dyz)/2 − dz² is −0.10, with z along the axis of Vzz; Pt2's d orbitals hold 9.01 electrons, and dxy + dx²−y² − (dxz + dyz)/2 − dz² is +0.09, with z along the axis of Vzz. These counts move charge from anions to cations, so they compare only between sites with like neighbours, and to about 0.03 electron. A positive imbalance makes Vzz more positive, but uneven p orbitals, which aren't counted, often outweigh it.", "The gradient at Pt1 and Pt2 is what is left of large parts that cancel.", "At La and Ga, a coarser mesh of k-points may change the gradient by up to a quarter, or by 0.04 × 10²¹ V/m² where it is small.", "We haven't compared a gradient at Pt1 and Pt2 with measurement, so the known error doesn't cover it.", "Where the asymmetry is near 1, Vzz's sign and axis say little."]}, "run_times": {"this_property": ["r²SCAN single point with electric field gradients (8 atoms, 3,600 k-points): 4.5 min on 4 vCPUs (Intel Xeon).", "r²SCAN single point with electric field gradients on a coarser k-mesh as a check (8 atoms, 1,536 k-points): 30 s on 4 vCPUs (Intel Xeon).", "r²SCAN single point (8 atoms, 640 k-points): 32 s on 4 vCPUs (AMD EPYC).", "Together these used 22 vCPU-minutes."]}}